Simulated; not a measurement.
{"material": "amorphous Sn₇₁Si₂₉ oxide", "family": "amorphous oxide semiconductors", "design": {"base": "Sn", "second": "Si", "second_percent": 29, "third": null, "third_percent": 0, "fourth": null, "fourth_percent": 0}, "nominal_atomic_percent": {"O": 66.67, "Si": 9.67, "Sn": 23.67}, "method": "The learned potential PET-MAD-S 1.6 cooled 6 melts of about 102 atoms (starting temperature 3600 to 3800 K) at 80 to 84 K/ps, with its pressure corrected to DFT's, to 45% of their starting temperature, and then to 300 K in a few ps. r²SCAN+rVV10 then relaxed each glass's atoms and volume at 0 K. Springs kept the hot anions from pairing. So fast a quench leaves more disorder than a real glass has, and the composition may really crystallise or unmix. VASP then calculated the cells in r²SCAN+rVV10 at one k-point, without spin. A cell counts as relaxed if no force is over 0.15 eV/Å. A learned potential proposes how the ions follow a strain or a field, and directions in which it slides are pinned. That can leave one cell's modulus a fifth too high. The moduli are Voigt's averages, an upper bound. Neighbours are counted within 1.32 times the cation's usual distance to its three nearest anions, and their means are over the cations. The mean bond length averages each kind of bond's median. The formation energy is from the elements' crystals and molecules, whose runs had their own cutoff and k-meshes, with no correction. The electrons' responses are plain r²SCAN's. ε∞ is from our DFT code, by perturbation theory on a 3×3×3 mesh, with the cells as VASP had relaxed them. The ions' part of κ is VASP's, with Born charges from a finite field at one k-point. The spectrum is VASP's, of independent electrons on a 3×3×3 mesh, with the empty bands raised by HSE06's shift. Tauc's line is fitted where α is 30,000 to 200,000 per cm, and no gap is given where it ends well below the cells' lowest transitions. The index is at 633 nm, from our DFT code's ε∞, with that spectrum's dispersion.", "check_against_measurements": {"summary": "Against measurements on dense films and bulk glasses of oxides and oxynitrides, this method's mean error, and its root-mean-square error in a change, were: density 1% low and 5% (45 cases); Young's modulus 18% low and 21% (29 cases); index 1% high and 3% (34 cases); dielectric constant κ 3% low and 37% (76 cases); Tauc gap 13% low and 23% (31 cases, and 1 with no value). Over amorphous materials of all sorts, they were 1% high and 2% for 50 bond lengths, and 1% high and 13% for 53 coordination numbers. No formation energy or thermal conductivity was compared. Those cases had ε∞ from VASP's finite field at one k-point, so the index and κ with our DFT code's ε∞ haven't been compared with measurements.", "properties": {"density": {"bar": "met", "least_change_taken_as_resolved": "12%"}, "Young's modulus": {"bar": "missed, with an error in a change of 21% (23% among films), against a bar of 11% and 64% for predicting no change", "least_change_taken_as_resolved": "26%"}, "refractive index": {"bar": "missed, with an error in a change of 4.1% among films, against a bar of 3.5% and 19% for predicting no change", "least_change_taken_as_resolved": "7%"}, "dielectric constant κ": {"bar": "missed, with an error in a change of 37% (45% among films), against a bar of 15% and 90% for predicting no change", "least_change_taken_as_resolved": "57%"}, "mean bond length": {"bar": "missed, with an error in a change of 2.7% among films, against a bar of 2% and 22% for predicting no change", "least_change_taken_as_resolved": "4%"}, "mean coordination number": {"bar": "missed, with an error in a change of 13% (15% among films), against a bar of 10% and 69% for predicting no change", "least_change_taken_as_resolved": "17%"}}}, "density_g_per_cm3": {"mean": 5.213, "standard_error": 0.066, "cells": 6}, "youngs_modulus_gpa": {"mean": 95.753, "standard_error": 4.944, "cells": 6}, "refractive_index": {"mean": 1.916, "standard_error": 0.013, "cells": 4}, "static_dielectric_constant": {"mean": 11.207, "standard_error": 0.266, "cells": 4}, "mean_coordination": {"mean": 5.187, "standard_error": 0.023, "cells": 6}, "mean_bond_length_angstrom": {"mean": 1.96, "standard_error": 0.003, "cells": 6}, "formation_energy_ev_per_atom": {"mean": -2.036, "standard_error": 0.003, "cells": 6}, "reuss_lower_bound_on_youngs_modulus_gpa": 84.699, "neighbours": {"O": {"Si": {"number": 0.591, "median_distance_angstrom": 1.63}, "Sn": {"number": 2.002, "median_distance_angstrom": 2.058}}, "Si": {"O": {"number": 4.068, "median_distance_angstrom": 1.63}}, "Sn": {"O": {"number": 5.646, "median_distance_angstrom": 2.058}}}, "notes_on_the_results": {"remarks": ["HSE06's highest filled and lowest empty levels at Γ, which may be a defect's, lie 3.08, 3.15, 2.97, 2.73 eV apart in the cells. It puts the six levels on each side of the gap 1.16 eV further apart, on average, than r²SCAN does.", "No Tauc gap is given, since the fitted line ends below the cells' lowest transitions.", "The cells' own indices are 1.884, 1.909, 1.947, 1.925, and those cells' mean density is 5.252 g/cm³."]}, "run_times": ["melt and quench on the learned potential PET-MAD-S 1.6 (102 atoms): 3,179 s on 16 vCPUs (AMD EPYC).", "r²SCAN response to a field in our DFT code, 4 runs (99 to 102 atoms): 28 to 30 s each on one H100."]}